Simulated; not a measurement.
{"formula": "Mg2HfO4", "space_group": "C2/m", "property": "point defect", "of": {"defect": "Mg on Hf's site"}, "method": {"name": "DD-RSH-CAM supercell at one k-point, with the atoms held where r²SCAN left them after a search in PBEsol, and corrected for its size", "program": "VASP 6.6.1, with our DFT code for the band gap and the permittivities, and pydefect 0.10.1 for the correction"}, "notes": ["Charges from +2 to −2 were calculated, in a supercell of 63 atoms whose images lie 9.8 Å apart. There, at one mean-value k-point, away from Γ, VASP relaxed 17 defect structures with PBEsol, and then, with r²SCAN, the best at each charge that the defect held. A relaxation stops, often at its first step in the second functional, once it is predicted to gain under 4 meV more in the first or 8 meV in the second, and that gain is counted. One that runs out of steps may have up to 50 meV left. The size correction (after Kumagai and Oba) uses a static permittivity of 5.6 to 19.1 by axis.", "VASP then ran DD-RSH-CAM on four of the defect's structures and on the perfect cell, with the atoms held. Those are the states that were stable in r²SCAN or might become so, and the hybrid hasn't tested any other charge. The valence-band top is the perfect cell's highest level, moved by r²SCAN's step from its k-point to the true top, and the gap of 7.4 eV is DD-RSH-CAM's by our DFT code. These values leave out spin–orbit coupling, which hardly changes the ground state's gap. DD-RSH-CAM's share of exact exchange falls from 100% at short range to 31% at long range, which is the inverse of the crystal's electronic permittivity, and is half way between at 0.3 Å. Where a band edge is made of d levels whose shell isn't full, DD-RSH-CAM's gap can be far too wide: by 1 to 3 eV in the monoxides from MnO to NiO (Liu et al., 2020, J. Phys.: Condens. Matter 32, 015502). In our tests it is 0.7 eV too wide in TiO₂, whose shell is empty, and in LiCoO₂, whose cobalt has no moment, it is 6.5 eV where HSE06 gives 4.2.", "This Mg has no valence electron left to give once the defect's charge is −2, so at 0 the further holes are on the host's atoms. Only the nearest neighbours are listed, so longer bonds may be left out.", "The remaining notes are on the crystal's structure and ground state.", "The gap in r²SCAN is typically 20 to 30% too narrow, by our tests."], "caution": "Some of these results are doubtful; see the notes after them.", "structure": {"cell": {"a": 10.979, "b": 3.302, "c": 5.133, "beta": 106.39}, "sites": [["Mg", "4i", 0.3538, 0, 0.4777], ["Hf", "2a", 0, 0, 0], ["O", "4i", 0.1628, 0, 0.3217], ["O", "4i", 0.4478, 0, 0.2057]], "relaxed_in": "r²SCAN", "starting_structure": "a calculated one from the Alexandria database"}, "values": {"host_band_gap_eV": 7.43, "stable_charges": [0, -1, -2], "further_charges_may_be_stable": true, "transition_levels": [{"charges": "0/-1", "above_valence_band_eV": 2.68, "below_conduction_band_eV": 4.75}, {"charges": "-1/-2", "above_valence_band_eV": 2.77, "below_conduction_band_eV": 4.66}]}, "ground_state": {"method": "r²SCAN", "program": "our DFT code", "energy_above_hull_meV_per_atom": 90, "magnetic_order": "none"}, "notes_on_the_results": {"notes": ["As the Fermi level rises through the gap, the defect's charge goes from 0 to −1, then −2. (0/−1) lies 2.68 eV above the valence-band top and 4.75 eV below the conduction-band bottom. (−1/−2) lies 2.77 eV above the valence-band top and 4.66 eV below the conduction-band bottom. No positive state was found to be stable in the gap.", "Counting from the valence-band top, the study from r²SCAN's energies, in HSE06's gap of 5.5 eV, has (0/−1) unsettled at 0.48 eV; (−1/−2) at 2.06 eV. That puts (−1/−2) 3.42 eV below HSE06's conduction-band bottom. That study's energy at a charge of −1 isn't plain r²SCAN's, whose self-interaction tends to spread a carrier. The trapped hole's energy is taken from its orbital, as calculated in the same structure without that carrier.", "At a charge of −2, it has 6 O at 2.03 to 2.25 Å, where Hf had 6 O at 2.06 to 2.12 Å. At a charge of −1, with one unpaired electron and 72% of the atoms' spin on one O, it has 6 O at 1.97 to 2.25 Å, where Hf had 6 O at 2.06 to 2.12 Å. At a charge of 0, it has 6 O at 1.92 to 2.24 Å, where Hf had 6 O at 2.06 to 2.12 Å, and lies 0.3 Å off the site, and one O atom has moved 0.8 Å off its site, and two O have formed a bond of 1.57 Å.", "At a charge of 0, DD-RSH-CAM leaves a force of 1.5 eV/Å, net of any in the perfect cell, on an atom, so that state might gain up to some tenths of an eV by relaxing. With self-interaction taken out, the study in r²SCAN traps a hole 2.06 eV from the valence-band top, at a charge of −1. Methods can differ by half an eV or more on such a carrier, even on one structure.", "At a charge of +1, r²SCAN's own state would be stable. It is left out, since this method can't put a further hole's energy on the same footing as the trapped first one's, so the defect may well turn positive.", "In r²SCAN another spin lay about as low at a charge of 0. The hybrid wasn't run with that spin, so such a charge may be more stable than it seems here.", "The charge −1 is stable by only 0.04 eV, which is within this method's error, so it may not be stable at all."], "on_the_method": {"known_error": "This sort of defect wasn't checked systematically, but donors' levels deeper than 0.1 eV were 0.4 eV from measured ones on average, and anion vacancies' 0.2 eV."}}, "run_times": {"this_property": ["Our DFT code, r²SCAN DFPT permittivity and Born charges with their ground state (7 atoms, 120 k-points, further k-points of its own for the field's response): 9 s on 16 vCPUs (AMD EPYC).", "Our DFT code, RPA@r²SCAN dielectric matrix at one q-point with its ground state (7 atoms, 6 k-points, 801 empty bands, 150 eV screening cutoff): 11 s on 4 vCPUs (AMD EPYC).", "Our DFT code, DD-RSH-CAM single point (7 atoms, 72 k-points): 13 s on 16 vCPUs (AMD EPYC).", "Our DFT code, DD-RSH-CAM's screened stand-in single point with band energies (7 atoms, 72 k-points, bands at 1 k-point): 20 s on 16 vCPUs (AMD EPYC).", "Our DFT code, r²SCAN single point (7 atoms, 120 k-points): 6 s on 4 vCPUs (AMD EPYC).", "Our DFT code, HSE06 single point with band energies (7 atoms, 72 k-points, bands at 1 k-point): 24 s on 16 vCPUs (AMD EPYC).", "Our DFT code, r²SCAN single point with band energies (7 atoms, 225 k-points, bands at 4 k-points): 8 s on 4 vCPUs (AMD EPYC).", "Our DFT code, r²SCAN DFPT Γ-point phonons, permittivity and Born charges with their ground state (7 atoms, 120 k-points, further k-points of its own for the field's response): 14 s on 16 vCPUs (AMD EPYC).", "pydefect, finite-size charge corrections, 27 runs: 2 to 6 s each on 4 vCPUs, summing to 86 s.", "Its runs, timed or not, include those on the perfect crystal, and the semilocal search for the defect's structures."]}}